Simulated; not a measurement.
{"formula": "Rb3Pr3P4S16", "space_group": "P-1", "property": "orbital make-up of the electronic states", "method": {"name": "r²SCAN+rVV10, with Löwdin's projections of the states", "program": "our DFT code", "known_error": "In our tests on 61 crystals, our DFT code and VASP agreed within 0.05 eV on a centre and 1 point on a share nine times in ten, but another choice of orbitals often changes a share by 10 to 60% of itself, and typically moves a centre by 0.1 eV, or by 0.3 for an early metal's d and 0.7 for a metal's p."}, "notes": ["Our DFT code projects the states on free atoms' orbitals, made orthogonal by Löwdin's method, and our own script averages over energy, so counts and shares are approximate.", "A shell's centre is the mean energy of the middle 80% of its filled states, over all its element's atoms, and its marks are the means around their 10% and 90% points. Its count includes its share of the bonds, so a formally empty shell has one too.", "Energies are from the valence-band top, and states are counted down to −17 eV. A shell may have gaps between its marks, so its centre is a mean and needn't be a level. Weight in a distant band can pull a mark far out, and the centre too.", "The shares of the highest filled and the lowest empty state are means over any states that are degenerate with them. Those within 0.3 eV can differ, since a flatter band nearby can outweigh that state.", "The rest of the states lies in shells that aren't named, such as most elements' outer s, or in no orbital, as between the atoms. Most metals' empty p shells aren't projected on, so their neighbours' counts and shares take in part of that weight.", "The d shell of Pr is wide enough to take in part of the neighbours' states, so its weight in the filled states can be too high.", "These states are calculated without spin–orbit coupling, which would split Rb 4p.", "The remaining notes are on the crystal's structure and ground state.", "Pr is calculated as trivalent, with its 4f electrons held in the core, so their moment and levels are left out. Its PAW file is pslibrary's, regenerated with an added f projector that was set by agreement with VASP.", "The gap in r²SCAN+rVV10 is usually too narrow, but the 4f levels that are left out, above all Pr's and Tb's, can really lie inside a wide gap, and make the real one narrower still."], "values": {"filled_shells": {"Rb 4p": {"electrons_per_atom": 6.0, "centre_eV": -10.12, "lower_mark_eV": -10.3, "upper_mark_eV": -9.8}, "Pr 5d": {"electrons_per_atom": 1.8, "centre_eV": null, "lower_mark_eV": null, "upper_mark_eV": -0.8}, "P 3p": {"electrons_per_atom": 2.8, "centre_eV": null, "lower_mark_eV": null, "upper_mark_eV": -4.3}, "S 3p": {"electrons_per_atom": 4.6, "centre_eV": -2.18, "lower_mark_eV": -5.5, "upper_mark_eV": -0.6}}, "shares_within_0.3_eV_of_the_valence_band_top_percent": {"S 3p": 96, "Pr 5d": 2, "the rest": 2}, "shares_within_0.3_eV_of_the_conduction_band_bottom_percent": {"Pr 5d": 40, "S 3p": 27, "P 3p": 4, "the rest": 29}, "shares_of_the_highest_filled_state_percent": {"S 3p": 97, "Pr 5d": 1, "the rest": 2}, "shares_of_the_lowest_empty_state_percent": {"Pr 5d": 39, "S 3p": 28, "P 3p": 3, "the rest": 30}}, "structure": {"cell": {"a": 9.267, "b": 10.505, "c": 14.499, "alpha": 83.52, "beta": 87.93, "gamma": 80.34}, "sites": [["Rb", "2i", 0.1105, 0.1901, 0.2537], ["Rb", "2i", 0.231, 0.4207, 0.6492], ["Rb", "2i", 0.2934, 0.9181, 0.923], ["Pr", "2i", 0.2462, 0.4685, 0.9978], ["Pr", "2i", 0.2571, 0.7193, 0.2644], ["Pr", "2i", 0.2681, 0.9836, 0.5254], ["P", "2i", 0.0329, 0.2791, 0.9021], ["P", "2i", 0.0528, 0.7465, 0.489], ["P", "2i", 0.4944, 0.4281, 0.1848], ["P", "2i", 0.4928, 0.0647, 0.6853], ["S", "2i", 0.0011, 0.6839, 0.9612], ["S", "2i", 0.0589, 0.9133, 0.3959], ["S", "2i", 0.0581, 0.876, 0.1244], ["S", "2i", 0.0752, 0.5581, 0.1751], ["S", "2i", 0.1279, 0.5891, 0.4228], ["S", "2i", 0.1569, 0.2522, 0.4667], ["S", "2i", 0.1799, 0.747, 0.6011], ["S", "2i", 0.252, 0.2593, 0.883], ["S", "2i", 0.2732, 0.0803, 0.7038], ["S", "2i", 0.2862, 0.6311, 0.8281], ["S", "2i", 0.3957, 0.9414, 0.1949], ["S", "2i", 0.3943, 0.2885, 0.1389], ["S", "2i", 0.43, 0.4662, 0.314], ["S", "2i", 0.4436, 0.6016, 0.0959], ["S", "2i", 0.4476, 0.1016, 0.3789], ["S", "2i", 0.4511, 0.7852, 0.4058]], "relaxed_in": "r²SCAN+rVV10", "starting_structure": "a measured one from the Crystallography Open Database"}, "ground_state": {"method": "r²SCAN+rVV10", "program": "our DFT code", "energy_above_hull_meV_per_atom": 0, "magnetic_order_without_4f_moments": "none"}, "notes_on_the_results": {"notes": ["Part of Pr 5d lies far down, among the s bands, which pull its lower mark down to −11.0 eV, and can pull its centre too, which comes out at −3.06 eV, so neither is given as a value.", "Part of P 3p lies far down, among the s bands, which pull its lower mark down to −12.7 eV, and can pull its centre too, which comes out at −7.56 eV, so neither is given as a value.", "The highest energy at which Rb 4p holds most of the states is −9.74 eV, and the next band begins 1.35 eV above that."]}, "run_times": {"this_property": ["Our DFT code, r²SCAN+rVV10 single point with density of states (52 atoms, 3×3×3 k-mesh, 144-point k-mesh for the density of states): 10 min on 16 vCPUs (Intel Xeon)."]}}